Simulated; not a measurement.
{"fragment": "Ni(dmap)2", "formula": "NiC10H24N2O2", "covered_by": "Si*, 20 in the cell, or 13.0 a nm²", "abbreviations": {"dmap": "1-dimethylamino-2-propoxide, C5H12NO"}, "face": "NiSi(111)", "about": "Part of a network of reactions for the thermal atomic layer deposition of NiSi on itself. The slab was cut from the crystal at rev-vdW-DF2's lattice (a = 5.156, b = 3.364, c = 5.600 Å), and is 8.2 Å thick, with its lowest 57% of atoms held and Ni and Si outermost. In rev-vdW-DF2 it had the lowest surface energy, by only 1 to 3%, of 39 endings of 9 low-index faces that aren't polar, each in its smallest cell, at chemical potentials midway between those of the film's equilibria with its two neighbouring solids. In rev-vdW-DF2's tests of this slab with Cl, CO and an adatom, a finer k-mesh than the energies' moved an energy of adsorption by up to 0.01 eV (0.8%), a wider cell (where the site was the same) by 0.009 eV (0.7%), and more held layers by 0.03 eV (2.3%), where the percentages are of those energies' mean size.", "method": "Plane-wave PAW DFT in our DFT code. rev-vdW-DF2 made the structures and vibrations, from starts that learned potentials proposed, and r²SCAN+rVV10, optB88-vdW and RPBE are single points on those structures. optB88-vdW is close kin to rev-vdW-DF2, so their agreement shows little. RPBE has no dispersion, so it binds large fragments too weakly, to the slab and to each other. A star marks what is adsorbed. Energies are electronic, with no zero-point energy unless they say so. PET-MAD ran with D3 dispersion. The slab is Ni56Si64, with its lowest 68 atoms held, in a cell of 1.54 nm² by 30 Å, with a dipole correction. Its k-mesh is 2×2 shifted for structures and 3×3 shifted for energies, which are extrapolated from a Gaussian smearing of 0.2 eV. Each energy had a search for lower electronic states. rev-vdW-DF2's also tested for a magnet, and the other methods have spin only where it found one. In a bond or a structure the slab's atoms are marked (s) and the layer's (l), and z is from the slab's highest atom under the layer alone. Atoms count as bonded within 1.22 times the sum of their covalent radii plus 0.1 Å, and hollows of different stacking aren't told apart. Wavenumbers are with the slab held still, so by the reduced mass the stretch of a bond to one of its atoms is too low, by up to about half where that atom is much the lighter. The layer is held still too, so the stretch of a heavy atom's bond to one of its light atoms can be several times too low. The layer serves as the surface. Its atoms stay near their places in the lowest arrangement found in which all touch the slab, and none of the slab's moves by over about 1.8 Å. Each energy is taken against that layer alone. Whatever the equation names is added to the whole layer. Whether such a layer would form, or last at a process's temperature, isn't tested here.", "the_layer_alone_in_rev-vdW-DF2": {"copies_by_their_bonds": {"Si to 2 Si": 5, "Si to 1 Ni and 1 Si": 5, "Si to 1 Ni and 2 Si": 4, "Si to 2 Ni and 1 Si": 3, "Si to 1 Si": 2, "Si to 1 Ni and 3 Si": 1}, "contacts_of_bonding_length_between_copies": {"Si–Si": 28}}, "known_errors": ["Against 9 binding energies of H, O and small molecules on Ru, Rh and Ir, derived from measurements, the mean absolute error was 0.33 eV (29% of the mean size) in rev-vdW-DF2, 0.49 (43%) in r²SCAN+rVV10, 0.33 (29%) in optB88-vdW and 0.29 (25%) in RPBE. In rev-vdW-DF2, all of them were too strong. RPBE's error is mostly that of NH₃ and two alkanes, which it binds too weakly or not at all. In rev-vdW-DF2, 7 differences between them of over 0.2 eV (0.61 on average) were 25% off, and 100% had the right sign. So rev-vdW-DF2 missed our pass mark (0.2 eV and 25%, with differences under 50% off and 85% right in sign). Trends between faces are barely tested. No measured case had a halogen, a precursor or a large ligand, or was on Mo or a compound.", "In all 26 whole reactions that were checked against tabulated enthalpies (of metal halides, carbonyls and RuO₄), all four methods put the way from the gaseous precursor to the film too far uphill, by a mean 1.6 to 1.9 eV a molecule (47% to 57% of the mean size). Their spread doesn't show this error, and how it's shared among the steps is unknown.", "That check is of clean faces. Among spectators only two values were checked, water's binding among O on Ru and CO's barrier to burning among O on Rh (with 0.44 of a layer, against the measured 0.5), and the mean absolute error was 0.18 eV (20% of the mean size) in rev-vdW-DF2, 0.33 (37%) in r²SCAN+rVV10, 0.18 (21%) in optB88-vdW and 0.27 (30%) in RPBE. These are too few for a pass.", "A lower arrangement may exist. A fragment that is no step's reactant has seldom had such a start.", "Of 161 random states and tops on covered faces, a search twice as long from another seed found one lower by over 0.1 eV for 29 (18%), by 1.12 eV at most, and only a higher one for 25. It found one for 1 of the 2 that had none.", "In 14 random cases with no spin in the narrower cells, VASP's r²SCAN+rVV10 gave the saddles' heights over their two ends within 0.008 eV of this program's on average (1.0% of their mean size), and 0.04 eV at worst."], "search": "The learned potential PET-MAD relaxed 112 starts, and then 96 changes to the lowest. The starts brought the free molecule down onto the layer, so a lower form may lie behind a barrier. Another learned potential relaxed the lowest again, with more starts. DFT relaxed 4 of the proposed structures.", "reaction": "Ni(dmap)2(g) → Ni(dmap)2*", "its_energy_eV": {"covered": {"rev-vdW-DF2": -1.75, "r²SCAN+rVV10": -1.89, "optB88-vdW": -1.99, "RPBE": -0.25, "range": "1.74 eV, 118% of their mean size (0.24 eV without RPBE)", "signs": "agree"}, "clean": {"rev-vdW-DF2": -4.71, "r²SCAN+rVV10": -5.07, "optB88-vdW": -4.87, "RPBE": -2.73}}, "rise_from_the_clean_face_eV": {"rev-vdW-DF2": 2.97, "r²SCAN+rVV10": 3.18, "optB88-vdW": 2.87, "RPBE": 2.47, "range": "0.71 eV, 25% of their mean size (0.31 eV without RPBE)", "signs": "agree"}, "in_rev-vdW-DF2": {"bonded": "O to 1 Si", "bonded_on_the_clean_face": "Ni to 2 Ni and 3 Si; O to 1 Si (×2)", "bonds_to_the_slab_Å": {"O8–Si(l)": [1.79]}, "own_bonds_Å": {"C2–C6": 1.52, "Ni1–O8": 1.93, "C6–O8": 1.46, "C6–C9": 1.52, "Ni1–N12": 1.97, "C9–N12": 1.5, "N12–C13": 1.48, "N12–C17": 1.49, "C21–C25": 1.52, "Ni1–O27": 1.81, "C25–O27": 1.41, "C25–C28": 1.52, "Ni1–N31": 1.95, "C28–N31": 1.5, "N31–C32": 1.48, "N31–C36": 1.48}, "bader_charge_e": -0.11, "bader_charges_e": {"Ni1": 0.85, "C2": 0.02, "C6": 0.43, "O8": -1.26, "C9": 0.27, "N12": -0.9, "C13": 0.29, "C17": 0.28, "C21": 0.03, "C25": 0.55, "O27": -1.01, "C28": 0.28, "N31": -0.92, "C32": 0.3, "C36": 0.27}, "work_function_eV": {"the_layer_alone": 4.51, "with_it": 3.07}, "structure_Å": "Ni1 0.00 0.00 5.75; C2 2.98 -1.11 5.99; H3 3.70 -0.36 5.64; H4 3.54 -1.99 6.34; H5 2.41 -0.69 6.82; C6 2.07 -1.51 4.84; H7 2.70 -1.86 4.00; O8 1.32 -0.35 4.38; C9 1.01 -2.56 5.12; H10 0.60 -2.91 4.16; H11 1.42 -3.44 5.65; N12 -0.12 -1.96 5.91; C13 -0.04 -2.38 7.33; H14 0.94 -2.12 7.74; H15 -0.19 -3.47 7.39; H16 -0.82 -1.85 7.89; C17 -1.43 -2.39 5.35; H18 -1.52 -3.49 5.39; H19 -1.52 -2.06 4.31; H20 -2.23 -1.92 5.94; C21 -2.02 1.57 8.84; H22 -2.89 0.92 9.00; H23 -2.30 2.60 9.12; H24 -1.21 1.23 9.51; C25 -1.57 1.50 7.39; H26 -2.40 1.87 6.75; O27 -1.25 0.17 7.05; C28 -0.32 2.32 7.13; H29 -0.49 3.42 7.17; H30 0.45 2.05 7.86; N31 0.19 1.94 5.78; C32 1.59 2.42 5.62; H33 1.62 3.51 5.74; H34 2.22 1.94 6.37; H35 1.96 2.16 4.62; C36 -0.64 2.57 4.72; H37 -0.20 2.33 3.74; H38 -0.64 3.67 4.83; H39 -1.67 2.19 4.76; Si(l) 1.07 -0.18 2.61"}, "notes": ["Ni(dmap)2* is bound differently on the clean face (Ni to 2 Ni and 3 Si; O to 1 Si (×2)), so the two faces' values are of unlike states."], "notes_on_the_results": {"doubts": ["In rev-vdW-DF2 1 of 6 starts of Ni(dmap)2* on the clean face didn't stay as they were. The lowest of those became Ni(dmap)* + dmap*, 0.53 eV above the given state, which may be short-lived."]}, "run_times": ["a search for a fragment's layers with the learned potential PET-MAD (148 atoms): 4,664 s on 16 vCPUs (AMD EPYC).", "anneals by molecular dynamics, and relaxations with a learned potential, and not DFT (140 atoms): 184 s on one shared H100.", "relaxations with a learned potential, and not DFT, 2 runs (140 to 179 atoms): 2 to 56 s each on one shared H100.", "rev-vdW-DF2 relaxation of a slab in our DFT code, 9 runs (140 to 179 atoms): 177 to 1,992 s each on 16 vCPUs (AMD EPYC, Intel Xeon).", "rev-vdW-DF2 single point on a slab in our DFT code, with a search for lower electronic states, 4 runs (140 to 179 atoms): 132 to 960 s each on 16 vCPUs (AMD EPYC, Intel Xeon).", "a search for a fragment's poses with the learned potential PET-MAD (179 atoms): 2,023 s on 16 vCPUs (AMD EPYC).", "r²SCAN+rVV10 single point on a slab in our DFT code, with a search for lower electronic states, 2 runs (140 to 179 atoms): 455 to 578 s each on 16 vCPUs (AMD EPYC, Intel Xeon).", "optB88-vdW single point on a slab in our DFT code, with a search for lower electronic states, 2 runs (140 to 179 atoms): 92 to 147 s each on 16 vCPUs (AMD EPYC, Intel Xeon).", "RPBE single point on a slab in our DFT code, with a search for lower electronic states, 2 runs (140 to 179 atoms): 102 to 105 s each on 16 vCPUs (Intel Xeon).", "rev-vdW-DF2 force constants of an adsorbate by finite differences in our DFT code, 7 runs (179 atoms): 1,052 to 2,315 s each on 16 vCPUs (AMD EPYC, Intel Xeon)."]}